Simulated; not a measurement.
{"formula": "Tl2VBr5Cl", "space_group": "I4mm", "property": "altermagnetism and spin splitting", "method": {"name": "r²SCAN+U+rVV10 (U = 1 eV on V)", "program": "dft", "known_error": "Its classing of a given order agreed with a second analysis for all 137 antiferromagnets in our tests, so it is as sure as the calculated order and structure."}, "notes": ["These values belong to the calculated collinear order, which may well not be the real one, and another order would have others.", "In the calculated order, spins are opposed in half of the V–V pairs at 7.02 Å and in all at 7.41 Å. The real crystal's pattern can be another.", "The values leave out spin–orbit coupling.", "The remaining notes are on the crystal's structure and ground state.", "In our tests on five chlorides and bromides, the gap in r²SCAN with a U was up to 1.5 eV too narrow.", "r²SCAN+U+rVV10 can choose the wrong magnetic order, or give one to a crystal that really has none.", "A U can give moments to a compound with one d electron that really has none, as it does the metal SrVO₃, and VO₂, whose ions really pair."], "caution": "The crystal's structure or ground state is in some doubt; see the notes after the results.", "values": {"is_altermagnet": false, "largest_spin_moment_within_a_sphere_μB": 1.0}, "structure": {"cell": {"a": 7.41, "c": 9.347}, "sites": [["Tl", "4b", 0, 0.5, 0], ["V", "2a", 0, 0, 0.2532], ["Br", "2a", 0, 0, 0.9959], ["Br", "8c", 0.2397, 0.2397, 0.25], ["Cl", "2a", 0, 0, 0.493]], "relaxed_in": "r²SCAN+U+rVV10 (U = 1 eV on V)", "starting_structure": "a calculated one from the Alexandria database"}, "ground_state": {"method": "r²SCAN+U+rVV10", "program": "dft", "energy_above_hull_meV_per_atom": 23, "magnetic_order": "antiferromagnetic", "kind_of_order_is_decided_in_this_method": false}, "notes_on_the_results": {"notes": ["It isn't an altermagnet, since a translation takes one spin's atoms to the other's, which makes the two spins' bands the same at every k-point. None of the orders that were searched is one.", "The remaining notes are on the crystal's structure and ground state.", "The magnetic order is undecided, since the lowest states are too close to rank with confidence. The spins lie 7.0 Å or more apart and hardly couple, so they would be paramagnetic at all but the lowest temperatures.", "The gap depends on the order: in r²SCAN+U+rVV10 and on the same k-points, another state, with a net moment of 1.0 μB per formula unit, has a gap that is 0.14 eV narrower."]}}